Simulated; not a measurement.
{"formula": "MnSc2Se4", "space_group": "Fd-3m", "property": "electric field gradients and quadrupole couplings", "method": {"name": "r²SCAN", "program": "dft", "known_error": "In our tests on 74 crystals, none a known magnet or with a U, 83 quadrupole couplings lay typically 10% from the measured ones, but small ones can be far off, and in four salts with nearly degenerate d orbitals Fe's Mössbauer splittings were mostly 1.6 to 3 times too large."}, "notes": ["The gradients are for atoms at rest. Vzz is the tensor's principal value of largest size. A coupling is the size of eQVzz/h, for the isotope's tabulated quadrupole moment Q (Stone, IAEA, INDC(NDS)-0833, 2021).", "The gradients are those of the magnetic state, whose order, uneven filling of the orbitals or slight distortion can give a site a gradient or an asymmetry that the structure's symmetry forbids. Where it makes a site's atoms differ, the largest is given. An NQR line leaves out the hyperfine field of that order, which would split it.", "The remaining notes are on the crystal's structure and ground state.", "r²SCAN can choose the wrong magnetic order, or give one to a crystal that really has none."], "caution": "The crystal's structure or ground state is in some doubt; see the notes after the results.", "values": {"sites": {"Mn": {"Vzz_1e21_V_per_m2": 0.009, "asymmetry": 0.08, "isotope": "55Mn", "quadrupole_coupling_size_MHz": 0.072, "highest_NQR_line_MHz": 0.021}, "Sc": {"Vzz_1e21_V_per_m2": 0.33, "asymmetry": 0.01, "Vzz_axis": "along ⟨111⟩", "isotope": "45Sc", "quadrupole_coupling_size_MHz": 1.75, "highest_NQR_line_MHz": 0.374}, "Se": {"Vzz_1e21_V_per_m2": 5.79, "asymmetry": 0.0}}}, "structure": {"origin_choice": 2, "cell": {"a": 11.119}, "sites": [["Mn", "8a", 0.125, 0.125, 0.125], ["Sc", "16d", 0.5, 0.5, 0.5], ["Se", "32e", 0.2564, 0.2564, 0.2564]], "relaxed_in": "r²SCAN", "starting_structure": "a calculated one from the Materials Project"}, "ground_state": {"method": "r²SCAN", "program": "dft", "energy_above_hull_meV_per_atom": 0, "magnetic_order": "antiferromagnetic"}, "notes_on_the_results": {"notes": ["Among the atoms of Sc, Vzz lies along 4 different directions.", "The remaining notes are on the crystal's structure and ground state.", "Without a U, the gap in r²SCAN of a compound with moments on an open d shell can be several times too narrow."]}, "run_times": {"this_property": ["r²SCAN single point with electric field gradients (28 atoms, 64 k-points, spin-polarised): 33 s on 16 vCPUs (AMD EPYC)."]}}